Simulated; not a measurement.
{"formula": "MgP", "space_group": "P4_2/mnm", "property": "infrared spectrum", "method": {"name": "r²SCAN, from the harmonic vibrations at Γ and the Born charges", "program": "dft", "known_error": "In our tests of r²SCAN on 200 measured infrared and Raman lines of 41 crystals, half of the frequencies were within 1.6% and nine in ten within 7%, soft ones worst, but no intensity was compared with a measurement."}, "notes": ["Only a few kinds of bond are examined in naming a mode's motion, so it may also stretch others.", "The lines are at their harmonic, transverse frequencies. Stability away from Γ wasn't calculated. Intensities are areas, averaged over directions and for a mole of the formula as it's written. A relative one has the largest as 100, and is null where symmetry forbids the line. Brackets give the direction of the field that is absorbed. Only the main shares of the kinetic energy are given."], "values": {"infrared_active_lines": 4, "strongest_line_cm-1": 324, "its_intensity_km_per_mol": 405, "total_intensity_km_per_mol": 720, "highest_polar_longitudinal_frequency_cm-1": 380, "lines": [{"frequency_cm-1": 137, "symmetry": "Eg", "relative_intensity": null, "raman_active": true, "kinetic_energy": "Mg 57%, P 43%"}, {"frequency_cm-1": 153, "symmetry": "Eu (⊥ c)", "relative_intensity": 4, "raman_active": false, "kinetic_energy": "P 69%, Mg 31%", "motion": "shifts P₂ groups"}, {"frequency_cm-1": 183, "symmetry": "B1g", "relative_intensity": null, "raman_active": true, "kinetic_energy": "P 55%, Mg 45%"}, {"frequency_cm-1": 213, "symmetry": "Eg", "relative_intensity": null, "raman_active": true, "kinetic_energy": "Mg 99%"}, {"frequency_cm-1": 230, "symmetry": "A1u", "relative_intensity": null, "raman_active": false, "kinetic_energy": "Mg 100%"}, {"frequency_cm-1": 255, "symmetry": "B1u", "relative_intensity": null, "raman_active": false, "kinetic_energy": "P 100%", "motion": "shifts P₂ groups"}, {"frequency_cm-1": 283, "symmetry": "Eu (⊥ c)", "relative_intensity": 11, "raman_active": false, "kinetic_energy": "Mg 82%, P 18%"}, {"frequency_cm-1": 301, "symmetry": "A2g", "relative_intensity": null, "raman_active": false, "kinetic_energy": "P 100%", "motion": "turns P₂ groups"}, {"frequency_cm-1": 315, "symmetry": "A2u (∥ c)", "relative_intensity": 63, "raman_active": false, "kinetic_energy": "Mg 56%, P 44%", "motion": "stretches Mg–P"}, {"frequency_cm-1": 316, "symmetry": "Eg", "relative_intensity": null, "raman_active": true, "kinetic_energy": "P 56%, Mg 44%", "motion": "turns P₂ groups"}, {"frequency_cm-1": 324, "symmetry": "Eu (⊥ c)", "relative_intensity": 100, "raman_active": false, "kinetic_energy": "P 57%, Mg 43%", "motion": "shifts P₂ groups"}, {"frequency_cm-1": 364, "symmetry": "B2g", "relative_intensity": null, "raman_active": true, "kinetic_energy": "Mg 87%"}, {"frequency_cm-1": 378, "symmetry": "B1g", "relative_intensity": null, "raman_active": true, "kinetic_energy": "Mg 55%, P 45%", "motion": "stretches Mg–P"}, {"frequency_cm-1": 437, "symmetry": "A1g", "relative_intensity": null, "raman_active": true, "kinetic_energy": "P 100%", "motion": "stretches P–P"}, {"frequency_cm-1": 447, "symmetry": "B2g", "relative_intensity": null, "raman_active": true, "kinetic_energy": "P 87%", "motion": "stretches P–P"}]}, "structure": {"cell": {"a": 5.305, "c": 6.412}, "sites": [["Mg", "4d", 0, 0.5, 0.25], ["P", "4f", 0.1488, 0.1488, 0]], "relaxed_in": "r²SCAN", "starting_structure": "a calculated one from the Alexandria database"}, "ground_state": {"method": "r²SCAN", "program": "dft", "energy_above_hull_meV_per_atom": 76, "magnetic_order": "none"}, "notes_on_the_results": {"notes": ["By symmetry, the optical modes are A1g + 2B1g + 2B2g + 3Eg, seen in Raman spectra alone; A2u + 3Eu, seen in infrared spectra alone; and A1u + A2g + B1u, seen in neither.", "The Born charges, as means over directions and each element's atoms, are 1.80 for Mg and −1.80 for P. A line's dipole needn't follow from the mean Born charges, since their principal values run from −2.33 to −1.18 for P.", "The remaining notes are on the crystal's structure and ground state.", "At its size, the gap in r²SCAN is typically 20 to 40% too narrow, by our tests, and can be under half the real one."]}, "run_times": {"this_property": ["r²SCAN DFPT Γ-point phonons, permittivity and Born charges with their ground state (8 atoms, 5×5×5 k-mesh, further k-points of its own for the field's response): 37 s on 16 vCPUs (Intel Xeon)."]}}